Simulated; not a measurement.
{"formula": "HoPtGe2", "space_group": "Immm", "property": "plasma frequency and Fermi velocity", "method": {"name": "r²SCAN", "program": "Our DFT code and BoltzTraP2 26.3.1", "known_error": "In our tests on 28 metals, its plasma frequencies missed the measured ones by 13% in the median and were mostly too high, most of all in the magnets Fe and FeSn, at 1.7 and 2.6 times the measured."}, "notes": ["BoltzTraP2 interpolated the bands from 793 irreducible k-points. The sums over the Fermi surface are at 300 K, without spin–orbit coupling. The plasma frequency is Drude's, unscreened. All electrons are taken to have one mean free path λ, which isn't calculated. Correlations that make electrons heavier are left out.", "The remaining notes are on the crystal's structure and ground state.", "Ho is calculated as trivalent, with its 4f electrons held in the core, so their moment and levels are left out. Its PAW file is pslibrary's, regenerated with an added f projector that was set by agreement with VASP.", "The ground state's values with spin–orbit coupling are our DFT code's without it, plus the changes that VASP finds in r²SCAN, since our DFT code can't add it with our PAW files that hold 4f electrons in the core."], "structure": {"cell": {"a": 4.294, "b": 8.673, "c": 16.398}, "sites": [["Ho", "4g", 0, 0.2368, 0], ["Ho", "4i", 0, 0, 0.2005], ["Pt", "8l", 0, 0.2478, 0.3522], ["Ge", "4i", 0, 0, 0.4277], ["Ge", "4j", 0.5, 0, 0.0738], ["Ge", "8l", 0, 0.3497, 0.2019]], "relaxed_in": "r²SCAN", "starting_structure": "a measured one from the Crystallography Open Database"}, "values": {"plasma_frequency_eV": 3.43, "rms_fermi_velocity_1e5_m_per_s": 5.67, "resistivity_times_mean_free_path_1e-16_ohm_m2": 25.8, "lowest_plasma_frequency_eV": 2.41, "highest_plasma_frequency_eV": 4.2, "resistivity_times_mean_free_path_along_best_axis_1e-16_ohm_m2": 18.4, "resistivity_times_mean_free_path_along_worst_axis_1e-16_ohm_m2": 45.5}, "ground_state": {"method": "r²SCAN", "program": "our DFT code", "energy_above_hull_meV_per_atom": 10, "magnetic_order_without_4f_moments": "none"}, "notes_on_the_results": {"notes": ["The plasma frequency is 4.20 eV along a, 3.45 along c and 2.41 along b, with a root mean square of 3.43. On their own k-mesh, these sums have 0.27 states per eV and atom at the Fermi level.", "The resistivity times λ is 18.4 × 10⁻¹⁶ Ω m² along a, 25.0 along c and 45.5 along b, with a harmonic mean of 25.8."]}, "run_times": {"this_property": ["Our DFT code, r²SCAN single point with band energies, 7 runs (16 atoms, 135 k-points): from 18 s (bands at 60 k-points) to 54 s (bands at 320 k-points) on 16 vCPUs (AMD EPYC), summing to 4.5 min.", "BoltzTraP2, band interpolation and Boltzmann transport, 4 runs (16 atoms, 6 bands): from 6 s (60 irreducible k-points) to 9 s (359 irreducible k-points) on 4 vCPUs (AMD EPYC), summing to 31 s.", "Together these used 74 vCPU-minutes."]}}